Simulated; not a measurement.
{"formula": "YCoSi", "space_group": "Pnma", "property": "magnetocrystalline anisotropy and orbital moments", "method": {"name": "r²SCAN with spin–orbit coupling, in the projected form, by second variation, summed by tetrahedra, without the spins' canting", "program": "dft", "known_error": "On 20 ferromagnetic metals in our tests, given their measured structures and orders, it had the measured easy direction for 16 and the anisotropy constant within a factor of two for 10, but another order can reverse its sign. r²SCAN has no unique form for spins that can tilt. On 60 random magnets with small cells, in the DFT code but with smearing, older PAW data and coarser k-meshes, the spin–orbit part in its multicollinear form, which we trust less, differed from the projected form's by a median of 21%, and had the other sign for 6."}, "notes": ["The anisotropy is for 0 K, and includes the dipolar energy. We haven't tested the orbital moments against measurements.", "The remaining notes are on the crystal's structure and ground state.", "r²SCAN can give a metal moments that are too large, or that the real one lacks, and can choose the wrong order."], "structure": {"cell": {"a": 6.907, "b": 4.207, "c": 6.933}, "sites": [["Y", "4c", 0.0192, 0.25, 0.193], ["Co", "4c", 0.3473, 0.25, 0.9311], ["Si", "4c", 0.194, 0.25, 0.603]], "relaxed_in": "r²SCAN", "starting_structure": "a calculated one from the Materials Project"}, "values": {"anisotropy_constant_MJ_per_m3": 0.22, "anisotropy_energy_meV_per_magnetic_atom": 0.069, "easy_axis": "a", "hard_axis": "b", "direction_is_clear_of_the_k_point_error": true, "orbital_moments_μB": {"spins along a": {"Co": 0.051, "Si": 0.0}, "spins along c": {"Co": 0.056, "Si": 0.002}}}, "ground_state": {"method": "r²SCAN", "program": "dft", "energy_above_hull_meV_per_atom": null, "magnetic_order": "antiferromagnetic"}, "notes_on_the_results": {"notes": ["In the calculated order, spins are parallel out to 4.21 Å, and opposed in all of the Co–Co pairs at 4.27 Å and in none at 5.33 Å. The real crystal's pattern can be another.", "Spin–orbit coupling is added to the collinear state by second variation. In r²SCAN the spin moments within atomic spheres are Co ±1.12 μB.", "The easiest direction is a. Spins along c cost 0.069 meV per magnetic atom more, and along b, the hardest, 0.096. The barrier between the first two is K = 0.219 MJ/m³, to within about 0.015 from the k-points and how they are summed.", "In meV per magnetic atom, the energy along c less that along a is made of +0.075 from spin–orbit coupling in second variation with smearing, −0.009 from removing the smearing and +0.003 from the dipolar fields between the atoms (without a sample's shape). Half the change in each element's spin–orbit energy is Y +0.011, Co +0.064, Si −0.001. That splits what two elements cause together equally between them, and would add up to the first part if second order were exact.", "Orbital moments are means over a site's atoms, projected on orthogonalised (Löwdin) atomic orbitals, in second variation, and positive where parallel to the atom's spin.", "The dipolar part is summed over the spin density of the run without spin–orbit coupling. It leaves out each atom's field on itself, taking an atom to be all the points that lie nearest to it.", "In its projected form, r²SCAN sees the spin density only along the direction that is being tested, so a tilt of the spins away from that direction has no exchange field. Symmetry lets the spins cant when they lie along some of these directions. The projected form leaves out the energy of that canting, which can exceed the whole anisotropy, and reverse its sign.", "The finest k-mesh has 2,000 points. The directions' energies are summed on it by tetrahedra, which have no smearing but converge more slowly with the k-mesh. The density, the spin and orbital moments and the elements' shares have a Gaussian smearing of 0.1 eV. The PAW data and the cutoff, of 561 eV, are the defaults of the DFT code.", "The remaining notes are on the crystal's structure and ground state.", "The energy above the hull isn't given."]}, "run_times": {"this_property": ["r²SCAN single point (12 atoms, 250 k-points, spin-polarised): 45 s on 8 vCPUs (Intel Xeon).", "NumPy and SciPy, dipolar sum over the spin density: 7 s on 8 vCPUs (Intel Xeon).", "r²SCAN single point with force-theorem magnetic anisotropy, continued from the converged state (12 atoms, 250 k-points, 2,000-point k-mesh for the non-self-consistent bands, spin-polarised): 7.2 min on 8 vCPUs (Intel Xeon).", "Together these used 65 vCPU-minutes."]}}